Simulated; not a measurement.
{"formula": "C2H6N2O", "space_group": "P2_1/c", "property": "electric field gradients and quadrupole couplings", "method": {"name": "r²SCAN+rVV10", "program": "dft", "known_error": "In our tests on 74 crystals, 83 quadrupole couplings of various elements lay typically 10% from the measured ones, and within 25% four times in five, though small ones can be far off."}, "notes": ["The gradients are for atoms at rest. Vzz is the tensor's principal value of largest size. A coupling is the size of eQVzz/h, for the isotope's tabulated quadrupole moment Q (Stone, IAEA, INDC(NDS)-0833, 2021). A site's number counts its element's sites in the structure's order.", "Our tests had no ²H, and no ¹⁴N in a molecule. Where water or a CH₃, NH₃ or NH₄ group turns, a measured coupling is an average, and can be far smaller.", "The remaining notes are on the crystal's structure and ground state.", "In a crystal of molecules, the gap in r²SCAN+rVV10 was typically 35 to 45% narrower than by G₀W₀ in our tests."], "caution": "Some of these results are doubtful; see the notes after them.", "structure": {"cell": {"a": 4.641, "b": 7.09, "c": 10.23, "beta": 88.78}, "sites": [["C", "4e", 0.1633, -0.0204, 0.1485], ["C", "4e", 0.1998, 0.6679, 0.0447], ["H", "4e", -0.0298, 0.665, 0.068], ["H", "4e", 0.2272, 0.8324, 0.4382], ["H", "4e", 0.2113, 0.2603, 0.7319], ["H", "4e", 0.2972, 0.5407, 0.0847], ["H", "4e", 0.4694, 0.6264, 0.3133], ["H", "4e", 0.5381, 0.6428, 0.59], ["O", "4e", 0.1051, 0.4708, 0.3381], ["N", "4e", 0.3235, 0.6661, 0.6021], ["N", "4e", 0.3134, 0.1364, 0.1803]], "relaxed_in": "r²SCAN+rVV10", "starting_structure": "a measured one from the Crystallography Open Database"}, "values": {"sites": {"C1": {"Vzz_1e21_V_per_m2": 2.79, "asymmetry": 0.12}, "C2": {"Vzz_1e21_V_per_m2": 2.98, "asymmetry": 0.12}, "H1": {"Vzz_1e21_V_per_m2": 2.83, "asymmetry": 0.07, "isotope": "2H", "quadrupole_coupling_size_MHz": 0.196, "highest_NQR_line_MHz": 0.15}, "H2": {"Vzz_1e21_V_per_m2": 2.73, "asymmetry": 0.07, "isotope": "2H", "quadrupole_coupling_size_MHz": 0.189, "highest_NQR_line_MHz": 0.145}, "H3": {"Vzz_1e21_V_per_m2": 3.37, "asymmetry": 0.17, "isotope": "2H", "quadrupole_coupling_size_MHz": 0.233, "highest_NQR_line_MHz": 0.185}, "H4": {"Vzz_1e21_V_per_m2": 2.75, "asymmetry": 0.08, "isotope": "2H", "quadrupole_coupling_size_MHz": 0.19, "highest_NQR_line_MHz": 0.146}, "H5": {"Vzz_1e21_V_per_m2": 3.37, "asymmetry": 0.18, "isotope": "2H", "quadrupole_coupling_size_MHz": 0.233, "highest_NQR_line_MHz": 0.185}, "H6": {"Vzz_1e21_V_per_m2": 3.31, "asymmetry": 0.21, "isotope": "2H", "quadrupole_coupling_size_MHz": 0.229, "highest_NQR_line_MHz": 0.184}, "O": {"Vzz_1e21_V_per_m2": -12.0, "asymmetry": 0.97, "isotope": "17O", "quadrupole_coupling_size_MHz": 7.46, "highest_NQR_line_MHz": 1.98}, "N1": {"Vzz_1e21_V_per_m2": -9.36, "asymmetry": 0.25, "Vzz_axis": "at 86° to the line to its nearest atom, an H", "isotope": "14N", "quadrupole_coupling_size_MHz": 4.62, "highest_NQR_line_MHz": 3.75}, "N2": {"Vzz_1e21_V_per_m2": -8.14, "asymmetry": 0.28, "Vzz_axis": "at 82° to the line to its nearest atom, an H", "isotope": "14N", "quadrupole_coupling_size_MHz": 4.02, "highest_NQR_line_MHz": 3.3}}}, "ground_state": {"method": "r²SCAN+rVV10", "program": "dft", "energy_above_hull_meV_per_atom": 64, "magnetic_order": "none"}, "notes_on_the_results": {"notes": ["By Löwdin's projections, N1's p orbital along the axis of Vzz holds 1.66 electrons, and the two across it 1.23 each on average; N2's p orbital along the axis of Vzz holds 1.71 electrons, and the two across it 1.28 each on average. These counts move charge from anions to cations, so they compare only between sites with like neighbours, and to about 0.03 electron. In our tests such counts followed large changes of a gradient, but not always those of about 10%.", "Where the asymmetry is near 1, Vzz's sign and axis say little.", "The remaining notes are on the crystal's structure and ground state.", "The crystal's relaxation moved far from the starting structure.", "Its volume ends 14% smaller and its cell's c ends 21% shorter than in the measured structure from which it began. The calculation leaves out thermal and zero-point expansion."]}, "run_times": {"this_property": ["r²SCAN+rVV10 single point with electric field gradients (44 atoms, 112 k-points): 13 s on 16 vCPUs (Intel Xeon).", "r²SCAN+rVV10 single point (44 atoms, 112 k-points): 15 s on 16 vCPUs (Intel Xeon).", "Together these used 7.5 vCPU-minutes."]}}